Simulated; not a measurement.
{"formula": "MnCrF5", "space_group": "C2/c", "property": "band gap and magnetic moments under pressure", "method": {"name": "r²SCAN+U (U = 1.7 eV on Mn and 1 eV on Cr), from cells of slightly less and more volume with the shape and atoms relaxed, at 0 K", "program": "dft", "known_error": "In our tests of r²SCAN on nine mostly stiff crystals without moments, the gap's dE/d ln V was on average 1.0 eV from the measured one and its dE/dP 7 meV per GPa, though a soft crystal's error per GPa can be many times that, and those tests say nothing of a magnet's slopes."}, "notes": ["The remaining notes are on the crystal's structure and ground state.", "In our tests on five chlorides and bromides, the gap in r²SCAN with a U was up to 1.5 eV too narrow. We have tested no fluoride, whose gap may be several eV too narrow.", "r²SCAN+U can choose the wrong magnetic order, or give one to a crystal that really has none."], "caution": "Some of these results are doubtful; see the notes after them.", "structure": {"cell": {"a": 8.627, "b": 6.291, "c": 7.382, "beta": 115.37}, "sites": [["Mn", "4e", 0, 0.4632, 0.25], ["Cr", "4a", 0, 0, 0], ["F", "4e", 0, 0.0905, 0.25], ["F", "8f", 0.0193, 0.2989, 0.9673], ["F", "8f", 0.2406, 0.0339, 0.628]], "relaxed_in": "r²SCAN+U (U = 1.7 eV on Mn and 1 eV on Cr)", "starting_structure": "a measured one from the Crystallography Open Database"}, "values": {"gap_slope_with_pressure_meV_per_GPa": null, "gap_slope_with_log_volume_eV": null, "least_direct_gap_slope_with_log_volume_eV": null, "log_moment_slope_with_log_volume": 0.02, "hydrostatic_bulk_modulus_GPa": 86.3}, "ground_state": {"method": "r²SCAN+U", "program": "dft", "energy_above_hull_meV_per_atom": 15, "band_gap_eV": 2.41, "magnetic_order": "ferromagnetic", "kind_of_order_is_decided_in_this_method": false}, "notes_on_the_results": {"notes": ["With 2% less and more volume (steps of 0.02 in ln V), and the shape and atoms relaxed, in the same magnetic order, the pressure changes by +1.75 and −1.71 GPa, which is a bulk modulus of 86.3 GPa. Each 1% of volume changes a by 0.30%, b by 0.41% and c by 0.32%, and the angles too.", "The r²SCAN+U gap changes by −24 meV when squeezed and by +40 meV when stretched. Those make no single slope. The squeezed side alone gives a dE/d ln V of 1.18 eV and the stretched side 2.01, and neither counts as a result.", "The least direct gap changes by −20 meV when squeezed and by +36 meV when stretched. Those make no single slope. The squeezed side alone gives a dE/d ln V of 1.00 eV and the stretched side 1.80, and neither counts as a result.", "The integral of the spin density's size, which is 1.15 μB per atom, changes by −0.04% when squeezed and by +0.04% when stretched, so d ln m/d ln V is 0.02. The net moment doesn't change.", "The remaining notes are on the crystal's structure and ground state.", "The magnetic order is undecided, since the lowest states are too close to rank with confidence.", "The gap depends on the order: in r²SCAN+U and on the same k-points, another state, with opposed spins and no net moment, has a gap that is 0.49 eV wider."]}, "run_times": {"this_property": ["r²SCAN+U relaxation in a fixed cell, 9 runs (14 atoms, 245 k-points, spin-polarised): from 21 s (3 steps) to 41 s (5 steps) on 16 vCPUs (AMD EPYC), summing to 4.0 min.", "r²SCAN+U single point with band energies, 3 runs (14 atoms, 245 k-points, spin-polarised): from 13 s (bands at 65 k-points) to 18 s (bands at 46 k-points) on 16 vCPUs (AMD EPYC), summing to 46 s.", "Together these used 76 vCPU-minutes."]}}